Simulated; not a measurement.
{"formula": "SrMnF4", "space_group": "Cmc2_1", "property": "magnetic ordering temperature, exchange couplings and magnons", "method": {"name": "r²SCAN+U (U = 1.7 eV on Mn) fit to collinear orders' energies, with a classical Monte Carlo", "program": "The DFT code and UppASD 6.0.2", "known_error": "On oxides and fluorides with a U it was mostly too low, and came within a quarter of the measured ordering temperature for 7 of 9 in our first test but only 1 of 11 in a second, where it gave 0.1 to 2 times the measured one, and it was far too high for a ferromagnetic iodide."}, "notes": ["The couplings are from the energies of collinear orders, with the relaxed crystal held. 14 runs were made, in cells of up to 24 atoms. The k-meshes have 24 to 48 points.", "The Curie–Weiss temperature is much rougher than an ordering temperature, and can have the wrong sign where couplings compete.", "A coupling's neighbours are the number of such pairs that an atom of its first site has, on average.", "With the same couplings, quantum spins S would have mean-field and Curie–Weiss temperatures (S + 1)/S times as large as these classical ones.", "With a U the couplings and magnons may still be too strong. Classical spins order too low, which can hide that in the temperature.", "The remaining notes are on the crystal's structure and ground state.", "In our tests on five chlorides and bromides, the gap in r²SCAN with a U was up to 1.5 eV too narrow. We have tested no fluoride, whose gap may be several eV too narrow.", "r²SCAN+U can choose the wrong magnetic order, or give one to a crystal that really has none."], "caution": "Some of these results are doubtful; see the notes after them.", "structure": {"cell": {"a": 4.103, "b": 15.217, "c": 5.642}, "sites": [["Sr", "4a", 0, 0.1703, 0], ["Mn", "4a", 0, 0.4166, 0.054], ["F", "4a", 0, 0.0932, 0.5908], ["F", "4a", 0, 0.296, 0.2643], ["F", "4a", 0, 0.3269, 0.7721], ["F", "4a", 0, 0.4568, 0.4256]], "relaxed_in": "r²SCAN+U (U = 1.7 eV on Mn)", "starting_structure": "a guess, made by putting other elements into a known structure and scaling its cell"}, "values": {"neel_temperature_K": 23, "mean_field_temperature_K": 61, "curie_weiss_temperature_K": -62, "model_keeps_the_order": true, "magnon_bandwidth_meV": 6.3, "fastest_magnon_speed_km_per_s": 3.4, "mean_spins_with_what_they_induce_μB": {"Mn": 5.0}, "chief_couplings": [{"pair": "Mn–Mn", "distance_Å": 3.8, "neighbours": 2, "spins": "opposed", "J_meV": -2.2}, {"pair": "Mn–Mn", "distance_Å": 4.1, "neighbours": 2, "spins": "opposed", "J_meV": -5.77}, {"pair": "Mn–Mn", "distance_Å": 5.59, "neighbours": 4, "spins": "parallel", "J_meV": -0.03}, {"pair": "Mn–Mn", "distance_Å": 6.15, "neighbours": 4, "spins": "half opposed", "J_meV": 0.01}]}, "ground_state": {"method": "r²SCAN+U", "program": "dft", "energy_above_hull_meV_per_atom": 39, "magnetic_order": "antiferromagnetic"}, "notes_on_the_results": {"notes": ["They are fitted to E = −Σ J e·e over pairs of unit vectors, so a positive J favours parallel spins. There are 6 couplings, out to 7.0 Å, which take in those of longer bonds. Of the couplings, 2 are too small to tell from none, and taken as none. The fit misses the energies by 0.01 meV per spin, where those energies span 16 meV per spin.", "All of one atom's couplings add up to: Mn +15.8 meV. In such a sum each counts as positive where it favours this order. In the model, parallel spins lie 16 meV per spin above this order, with the structure held.", "In the model this order is stable against every small turn, so no spiral, canting or other order lies lower.", "In one direction its order has next to no stiffness, since its layers or chains are hardly coupled or since couplings cancel, and a lone layer or chain of such spins never quite orders. So the Monte Carlo's figure is only an estimate: the temperature at which the order spreads across the finite sample that was simulated, or across one of its layers. Whether and where the real crystal orders would depend on its anisotropy and on quantum fluctuations, which are left out.", "The magnons are from linear spin-wave theory without anisotropy. The long waves' speed in the slowest direction couldn't be settled.", "The remaining notes are on the crystal's structure and ground state.", "Another structure of this formula, one from Alexandria in space group I4_1/a, lies 9 meV per atom below the crystal."]}, "run_times": {"this_property": ["r²SCAN+U single point, 12 runs (spin-polarised): from 12 s (12 atoms, 48 k-points) to 32 s (24 atoms, 24 k-points) on 4 vCPUs (AMD EPYC), summing to 4.7 min.", "r²SCAN+U single point, 2 runs (24 atoms, 24 k-points, spin-polarised): 12 to 21 s each on 16 vCPUs (AMD EPYC).", "UppASD, classical Heisenberg Monte Carlo temperature scan with the model's ground state and spin waves (4 spins and 24 couplings per cell, supercells of some thousands of spins): 31 s on 16 vCPUs (AMD EPYC).", "Together these used 36 vCPU-minutes."]}}